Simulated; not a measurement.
{"formula": "Sr2Pd4As3", "space_group": "I-4m2", "property": "relaxed structure and formation energy", "method": {"name": "r²SCAN", "program": "dft", "known_error": "On compounds other than oxides and halides in our tests, it missed measured formation enthalpies by 0.06 eV per atom and volumes by 1.6% on average. Its competing phases and elements may have used any of our builds. Put on one zero, their energies agreed within 0.13 meV per atom in nine of ten, but about one magnetic run in fifty ended in another state."}, "notes": ["A learned potential took the relaxation's first steps, and DFT finished it. No distortion of lower symmetry was looked for, except any that an order of spins or orbitals brings, so the crystal may be unstable against one.", "The hull is built from a list of measured and predicted phases of these elements, in the same method. Most of those were relaxed by a learned potential and then loosely by DFT, which in a few left the potential's cell as it was.", "In our tests the cohesive energies of 22 transition metals missed by 0.4 eV per atom on average, and a compound carries its elements' errors in proportion.", "The states at the Fermi level are averaged over about 0.1 eV.", "A label such as Pd1 counts that element's sites, in the structure's order.", "The formation energy is relative to fcc Sr (ferromagnetic in r²SCAN, unlike the real metal; the moments lower that metal by about 8 meV per Sr atom), fcc Pd (ferromagnetic in r²SCAN, unlike the real metal; the moments lower that metal by about 10 meV per Pd atom) and black As (not its usual form).", "Our list of phases has no other structure of this formula, so none was compared."], "values": {"formation_energy_eV_per_atom": -0.89, "energy_above_hull_meV_per_atom": 0, "cohesive_energy_eV_per_atom": 4.07, "band_gap_eV": 0.0, "states_at_fermi_level_per_eV_per_atom": 0.37, "unenhanced_sommerfeld_coefficient_mJ_per_K2_per_mol_of_atoms": 0.88, "density_g_per_cm3": 7.32, "volume_Å3_per_atom": 20.82, "magnetic_order": "none", "dimensions_of_bonding": 3, "is_polar": false, "nearest_neighbours_Å": {"Pd–As": 2.42, "Sr–As": 3.26}, "neighbours": {"Sr": "6 As at 3.26 Å and 8 Pd (4 at 3.34, 2 at 3.35 and 2 at 3.37 Å) [SrAs₆ trigonal prism]", "Pd1": "3 As (2 at 2.42 and 1 at 2.47 Å) [PdAs₃ trigonal plane]", "Pd2": "4 As (2 at 2.60 and 2 at 2.61 Å), 4 Pd at 3.06 Å and 4 Sr (2 at 3.35 and 2 at 3.37 Å)", "As1": "4 Pd at 2.42 Å and 4 Sr at 3.26 Å", "As2": "5 Pd (1 at 2.47, 2 at 2.60 and 2 at 2.61 Å) and 4 Sr at 3.26 Å"}, "lowest_mixture_of_other_formulas": [{"formula": "SrPd3As2", "space_group": "C2/m", "share_of_atoms": 0.667, "formation_energy_eV_per_atom": -0.784, "structure_is_from": "Alexandria"}, {"formula": "SrPdAs", "space_group": "I4_1md", "share_of_atoms": 0.333, "formation_energy_eV_per_atom": -1.082, "structure_is_from": "OQMD"}], "energy_above_that_mixture_meV_per_atom": -7}, "structure": {"cell": {"a": 4.323, "c": 20.059}, "sites": [["Sr", "4e", 0, 0, 0.1282], ["Pd", "4e", 0, 0, 0.3045], ["Pd", "4f", 0, 0.5, 0.4996], ["As", "2c", 0, 0.5, 0.25], ["As", "4e", 0, 0, 0.4278]], "relaxed_in": "r²SCAN", "before_relaxation": {"source": "a calculated one, made by putting other elements into a structure from the Materials Project or the Crystallography Open Database and relaxing it with the learned potential PET-OMat", "space_group": "I-4m2", "cell": {"a": 4.358, "c": 20.161}, "sites": [["Sr", "4e", 0, 0, 0.1292], ["Pd", "4e", 0, 0, 0.3048], ["Pd", "4f", 0, 0.5, 0.501], ["As", "2c", 0, 0.5, 0.25], ["As", "4e", 0, 0, 0.428]]}}, "notes_on_the_results": {"notes": ["Through its 6 As, Sr shares faces with 2 Sr, edges with 2 Sr and 9 Pd, and corners with 8 Sr (Sr–As–Sr 124 to 140°) and 10 Pd. Through its 3 As, Pd1 shares edges with 5 Sr, and corners with 2 Sr and 10 Pd (Pd–As–Pd 102 to 126°). Through its 4 As, Pd2 shares edges with 4 Sr and 6 Pd, and corners with 8 Sr and 4 Pd (Pd–As–Pd 124°).", "The relaxed crystal is itself among the listed phases, one from our own calculations.", "No lower state came from starting with parallel spins."]}, "run_times": {"relaxation_and_ground_state": ["r²SCAN single point, 5 runs (9 atoms): from 12 s (243 k-points, light settings) to 28 s (512 k-points) on 4 vCPUs (AMD EPYC), summing to 94 s.", "r²SCAN relaxation (9 atoms, 243 k-points, 5 steps): 10 s on 16 vCPUs (AMD EPYC).", "r²SCAN single point with band energies (9 atoms, 243 k-points, bands at 127 k-points): 16 s on 16 vCPUs (AMD EPYC).", "Together these used 13 vCPU-minutes."]}}